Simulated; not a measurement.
{"formula": "Eu3Zn2Sb3O14", "space_group": "R-3m", "property": "Bader charges", "method": {"name": "r²SCAN, with Bader's analysis of the density", "program": "our DFT code", "known_error": "In our tests on over 100 crystals, our DFT code's and VASP's mean charges of an element differed by 0.01 e in the median, and by about 0.3 e at most, in perchlorates, where our DFT code's match a calculation with all the electrons."}, "notes": ["Sites are numbered by element in the order of the structure's list, and are given only where an element's atoms differ by 0.05 e or more.", "A Bader charge is not an oxidation state: in a salt it's usually smaller, and in an alloy it also counts how the atoms share the space.", "Our own script averages the atoms' charges, and gives any maximum of the density on a bond between two like atoms of a non-metal or metalloid to those atoms.", "The values leave out spin–orbit coupling.", "The remaining notes are on the crystal's structure and ground state.", "r²SCAN puts Eu's filled 4f levels too high, which narrows the gap of a compound of divalent Eu or closes it, and its volume can be 5% too small. It also binds trivalent Eu too weakly, by about 0.6 eV for each Eu atom beyond its usual error, in our test against measurement.", "Beside the open 4f shell of trivalent Ce, Eu or Yb, the gap in r²SCAN usually opens at the 4f levels, and was 4 to 8 times too narrow in our tests on five oxides.", "r²SCAN can choose the wrong magnetic order, or give one to a crystal that really has none."], "caution": "The crystal's structure or ground state is in some doubt; see the notes after the results.", "values": {"mean_charges_e": {"Eu": 2.12, "Zn": 1.38, "Sb": 3.1, "O": -1.31}, "charges_of_unlike_sites_e": {"Zn1": 1.36, "Zn2": 1.41}, "mean_basin_volumes_Å3": {"Eu": 15.0, "Zn": 9.8, "Sb": 8.8, "O": 13.1}}, "structure": {"cell": {"a": 7.431, "c": 17.205}, "sites": [["Eu", "9d", 0.5, 0, 0.5], ["Zn", "3a", 0, 0, 0], ["Zn", "3b", 0, 0, 0.5], ["Sb", "9e", 0.5, 0, 0], ["O", "6c", 0, 0, 0.1111], ["O", "18h", 0.132, 0.868, 0.6878], ["O", "18h", 0.1469, 0.8531, 0.445]], "relaxed_in": "r²SCAN", "starting_structure": "a guess, made by putting other elements into another crystal's structure, and relaxing or resizing it with learned potentials"}, "ground_state": {"method": "r²SCAN", "program": "our DFT code", "energy_above_hull_meV_per_atom": 0, "magnetic_order": "ferromagnetic", "kind_of_order_is_decided_in_this_method": false}, "notes_on_the_results": {"notes": ["The remaining notes are on the crystal's structure and ground state.", "Its Eu has a moment of about 6 μB, which marks it as trivalent, or nearly so. The real trivalent ion has no moment in its ground state, since its orbital moment, which is left out here, cancels its spin. r²SCAN also puts its one empty majority-spin 4f level at or just above the Fermi level, which closes any real gap or makes it far too narrow.", "The magnetic order is undecided, since the lowest states are too close to rank with confidence.", "The gap depends on the order: in r²SCAN and on the same k-points, another state, with opposed spins and no net moment, has a gap that is 0.10 eV wider."]}, "run_times": {"this_property": ["Our DFT code, r²SCAN single point with Bader charges (22 atoms, 196 k-points, spin-polarised): 54 s on 16 vCPUs (Intel Xeon)."]}}